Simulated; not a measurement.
{"formula": "C15H15NO3S", "space_group": "P-1", "property": "band gap", "method": {"name": "HSE06, without phonons or spin–orbit coupling, but for the values that name the coupling", "program": "dft", "known_error": "In our tests on crystals of molecules or rare-gas atoms, HSE06's gap was 2 to 4.6 eV narrower than our G₀W₀'s and 3.8 narrower than one measured band gap, though 0.3 above one edge of absorption."}, "notes": ["Coordinates of k are in the reciprocal axes of the conventional cell."], "values": {"band_gap_eV": 4.77, "gap_type": "direct", "valence_top_at": "zone-boundary point k = (0.5, 0, 0)", "conduction_bottom_at": "zone-boundary point k = (0.5, 0, 0)", "least_direct_gap_eV": 4.77, "band_gap_with_spin_orbit_eV": 4.77}, "structure": {"cell": {"a": 6.35, "b": 10.281, "c": 10.626, "alpha": 81.35, "beta": 72.67, "gamma": 84.3}, "sites": [["C", "2i", 0.0075, 0.1747, 0.0192], ["C", "2i", -0.014, 0.5117, 0.7343], ["C", "2i", 0.0027, 0.3918, 0.8303], ["C", "2i", 0.1507, 0.7038, 0.1456], ["C", "2i", 0.1473, 0.8129, 0.0517], ["C", "2i", 0.1569, 0.2714, 0.9965], ["C", "2i", 0.1582, 0.3817, 0.9019], ["C", "2i", 0.1683, 0.8983, 0.5992], ["C", "2i", 0.2387, 0.9956, 0.6525], ["C", "2i", 0.2921, 0.7792, 0.5863], ["C", "2i", 0.3144, 0.4874, 0.8847], ["C", "2i", 0.4275, 0.9729, 0.6961], ["C", "2i", 0.4538, 0.1489, 0.316], ["C", "2i", 0.5018, 0.0757, 0.7569], ["C", "2i", 0.4823, 0.7545, 0.6278], ["H", "2i", -0.0085, 0.9095, 0.9061], ["H", "2i", 0.0206, 0.9135, 0.5666], ["H", "2i", 0.1465, 0.0903, 0.6598], ["H", "2i", 0.2711, 0.692, 0.2009], ["H", "2i", 0.2662, 0.8873, 0.0331], ["H", "2i", 0.2725, 0.2644, 0.055], ["H", "2i", 0.2371, 0.5859, 0.8694], ["H", "2i", 0.3018, 0.4604, 0.6156], ["H", "2i", 0.3071, 0.1692, 0.2824], ["H", "2i", 0.3687, 0.4807, 0.9735], ["H", "2i", 0.3191, 0.9169, 0.2804], ["H", "2i", 0.4219, 0.1723, 0.7375], ["H", "2i", 0.4197, 0.3378, 0.3828], ["H", "2i", 0.4613, 0.4784, 0.8004], ["H", "2i", 0.4611, 0.0502, 0.8649], ["O", "2i", 0.0193, 0.7041, 0.4739], ["O", "2i", 0.1744, 0.4108, 0.2494], ["O", "2i", 0.4085, 0.6148, 0.4102], ["N", "2i", 0.1696, 0.5271, 0.6246], ["S", "2i", 0.216, 0.6587, 0.5105]], "relaxed_in": "r²SCAN+rVV10", "starting_structure": "a measured one from the Crystallography Open Database"}, "ground_state": {"method": "r²SCAN+rVV10", "program": "dft", "energy_above_hull_meV_per_atom": 192, "band_gap_eV": 3.97, "magnetic_order": "none"}, "notes_on_the_results": {"notes": ["The valence bands are as high at Γ, to within 0.01 eV.", "Spin–orbit coupling doesn't change the gap in r²SCAN on this structure, and so is taken not to change HSE06's.", "The remaining notes are on the crystal's structure and ground state.", "Its volume ends 8% smaller than in the measured structure from which it began. The calculation leaves out thermal and zero-point expansion."]}, "run_times": {"this_property": ["HSE06 single point with band energies (70 atoms, 12 k-points, bands at 6 k-points): 60 s on 32 vCPUs (Intel Xeon).", "r²SCAN single point, 2 runs (70 atoms): 13 s (60 k-points) and 27 s (16 k-points) on 16 vCPUs.", "r²SCAN single point with band energies, 2 runs (70 atoms, 16 k-points): 16 s (bands at 47 k-points) and 22 s (bands at 86 k-points) on 16 vCPUs (AMD EPYC).", "r²SCAN+SOC single point with band energies (70 atoms, 16 k-points, with a search for the band edges over many further k-points): 20 s on 16 vCPUs (AMD EPYC).", "Together these used 58 vCPU-minutes.", "Of these, the runs added for a study of the band edges with spin–orbit coupling (methods run: r²SCAN, r²SCAN+SOC) used 26 vCPU-minutes.", "A calculation may also rest on runs that weren't added for it."]}}